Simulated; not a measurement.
{"film": "amorphous In–Ga oxide (In:Ga = 1:5)", "defect": "an oxygen vacancy", "method": "Plane-wave PAW DFT in VASP 6.6.1, with the potentials In_d, Ga_d_GW, Zn, O and H, at 450 eV, in a periodic amorphous cell of about 72 metal atoms, made self-consistent at the one k-point (¼, ¼, ¼). Each run begins with a rough one in PBEsol, which in a charged cell gives a BRMIX warning, as it starts from neutral atoms. Every run is a single point at a structure that r²SCAN relaxed in our DFT code, in a cell that a learned potential had quenched. A defect's structure is a minimum from a search about one site. It needn't be the lowest there, nor its charge the stable one. The cell has one defect for about 100 O, and a uniform background cancels any charge. Its O are matched to the perfect film's by the least movement, which also names any vacant site, and a distance from the defect is from the nearest of that site and its H. r²SCAN and LAK are meta-GGAs, and HSE06 is a screened hybrid. A hyperfine coupling, as ESR or ENDOR sees it, is between the cell's one unpaired electron and a nucleus, with the atoms at rest, scalar relativity and no spin–orbit coupling. It has an isotropic (Fermi contact) part and a dipolar one, and its principal values include both. The core's polarisation is included for O, and left out for the metals. The nuclear g-factors are 5.586 for ¹H, −0.758 for ¹⁷O, 1.231 for ¹¹⁵In, 1.344 for ⁶⁹Ga and 0.350 for ⁶⁷Zn, from PySCF's table. An atom's spin is that within its own sphere, so the atoms' spins add up to less than one, and H's small sphere holds only about 37% of a neutral H atom's. The spread is the share of the atoms over which the spin lies, by the participation ratio of their spins' sizes. The pattern's standard deviation is that in field of all the ESR lines together, resolved splittings included, from the couplings of all the cell's In, Ga and H, taken as those isotopes, over all directions, at a g of 2 and in a much greater field. It isn't one line's width, and where one nucleus gives most of it, ESR may see separate lines. In, Ga and Zn count as bonded to O within 2.65, 2.35 and 2.5 Å, and to H within 2.45, 2.2 and 2.25, and H to O within 1.3.", "film's_making": "The film is modelled by 8 cubic, periodic and stoichiometric cells of 180 atoms, with no surface and no hydrogen of their own. A learned potential cooled each from a melt, at 10 K/ps from 1,900 to 700 K, at no pressure. r²SCAN relaxed the cells to zero pressure, though a cube keeps a shear stress of about 1 GPa, and aged them: it put a vacancy (neutral, and +2) or a proton at each O, or a hydride beside each metal atom, relaxed, undid that and relaxed again, and kept any form that was over 0.04 eV lower with no O–O or metal–metal bond. A wider search can still find lower ones. A sputtered or ALD film isn't made so, and its structure may differ.", "known_errors": "Such a form is almost never the stable one, and many sites have none. Of about 2,100, 99% lay over the mean of the two neighbouring charges in HSE06, and a neutral H atom by 1.7 to 3.2 eV. In eight small radicals in r²SCAN, each element's largest principal values were on average within 3% of those of PySCF with all electrons. In another, whose spin lies in a p orbital of O, r²SCAN's isotropic part there was 50% too large, and HSE06's 4%. At a Zn with spin in its d shell, the core's term that is left out can exceed the isotropic coupling. In six defects' cells in r²SCAN, four k-points moved the largest isotropic coupling by at most 3%, though in three the gap closed, so a larger cell, which wasn't tried, might not hold the electron so. LAK's and HSE06's values are at r²SCAN's structure, and would differ at their own. No second code has repeated a film.", "lab_check": "Against the largest principal values at ten nuclei, of interstitial Zn in ZnSe, H in CaF₂, muonium in MgO and the radicals ZnH, GaO and InO, HSE06's median miss was 5%, with eight within 30%, which passes our bars of 15% and three quarters. r²SCAN's was 5%, and LAK's 6%. But the only Ga and In among them, in GaO and InO, were 46 and 68% too small in HSE06, 30 and 44% in r²SCAN, and 10 and 12% in LAK. We found no measured coupling of a vacancy, or in a film.", "series": "Hyperfine couplings: oxygen vacancies in amorphous In–Ga oxide (In:Ga = 1:5)", "cell": {"name": "cell 7, site 80, from a later search", "atoms_with_no_defect": "In12 Ga60 O108", "side_Å": 12.94, "film's_density_g/cm³": 5.5}, "charge": "+1", "metals_about_the_vacant_site_in_the_perfect_film": "InGa2", "atoms_within_4_Å_of_the_defect_or_described_below,_by_their_numbers_in_this_cell,_xyz_in_Å": "the vacant site: 0.00 0.00 0.00; In 3: -1.73 0.20 1.10; Ga 34: 1.30 0.36 1.79; Ga 17: 1.10 -0.80 -1.99; O 135: -0.37 0.22 -2.42; O 126: 1.29 1.94 0.82; O 144: 1.92 -1.17 1.07; O 111: -0.25 0.14 2.71; Ga 45: -0.04 2.78 -0.39; O 171: 1.07 -2.37 -1.09; Ga 48: 0.67 -2.62 0.82; O 134: -1.51 2.30 0.81; O 132: 2.70 -0.05 -1.26; O 72: -1.20 -2.84 0.39; O 78: 1.36 2.47 -1.66; Ga 63: 2.76 1.73 -0.67; O 167: 0.06 -2.51 2.63; Ga 69: -2.16 0.10 -3.01; O 136: -1.07 2.95 -2.01; Ga 30: 3.50 -1.38 -0.01; O 108: -3.02 -1.05 2.10; O 150: -3.16 1.23 -1.92; Ga 23: -0.29 2.00 -3.45; Ga 67: -2.45 3.40 1.96; Ga 52: 0.44 -1.02 4.09; Ga 32: -4.70 -0.54 2.72", "electrons": "one more than O²⁻, OH⁻, H⁻ and H₂ need", "spin's_spread": {"r²SCAN": 0.023, "LAK": 0.023, "HSE06": 0.02}, "atom_with_the_most_spin_in_its_sphere": {"r²SCAN": "In 3", "LAK": "In 3", "HSE06": "In 3"}, "nuclei,_which_are_any_H_and_the_atoms_with_the_most_spin_or_contact_density": [{"nucleus": "¹¹⁵In of atom 3", "neighbours": "O at 2.06, 2.13 and 2.19 Å; nearest metal Ga at 3.12 Å", "from_the_defect_Å": 2.06, "in_the_perfect_film": "O at 2.01, 2.07, 2.08 and 2.14 Å; nearest metal Ga at 2.91 Å", "moved_from_there_Å": 0.16, "spin_in_s,_p_and_d": {"r²SCAN": "0.209 0.081 0.004", "LAK": "0.218 0.082 0.000", "HSE06": "0.241 0.077 0.008"}, "isotropic_coupling_MHz": {"r²SCAN": 6729, "LAK": 6928, "HSE06": 6966}, "principal_values_MHz": {"r²SCAN": [6645, 6648, 6893], "LAK": [6838, 6840, 7105], "HSE06": [6880, 6880, 7138]}}, {"nucleus": "¹⁷O of atom 134", "neighbours_(and_how_many_O_each_metal_has)": "Ga at 1.85 Å (4 O), Ga at 1.95 Å (5 O), In at 2.13 Å (3 O)", "from_the_defect_Å": 2.87, "in_the_perfect_film": "Ga at 1.85 Å (4 O), Ga at 1.97 Å (5 O), In at 2.07 Å (4 O)", "moved_from_there_Å": 0.01, "spin_in_s,_p_and_d": {"r²SCAN": "0.013 0.067 0.000", "LAK": "0.012 0.071 0.000", "HSE06": "0.013 0.067 0.000"}, "isotropic_coupling_MHz": {"r²SCAN": -116, "LAK": -115, "HSE06": -120}, "principal_values_MHz": {"r²SCAN": [-102, -103, -142], "LAK": [-102, -103, -141], "HSE06": [-106, -106, -147]}}, {"nucleus": "¹⁷O of atom 108", "neighbours_(and_how_many_O_each_metal_has)": "Ga at 1.86 Å (5 O), In at 2.06 Å (6 O), In at 2.06 Å (3 O)", "from_the_defect_Å": 3.83, "in_the_perfect_film": "Ga at 1.88 Å (5 O), In at 2.01 Å (4 O), In at 2.09 Å (6 O)", "moved_from_there_Å": 0.21, "spin_in_s,_p_and_d": {"r²SCAN": "0.008 0.057 0.000", "LAK": "0.008 0.061 0.000", "HSE06": "0.009 0.058 0.000"}, "isotropic_coupling_MHz": {"r²SCAN": -72.1, "LAK": -73.1, "HSE06": -74.7}, "principal_values_MHz": {"r²SCAN": [-60.5, -60.8, -94.9], "LAK": [-61.7, -61.9, -95.6], "HSE06": [-62.7, -63.0, -98.4]}}, {"nucleus": "⁶⁹Ga of atom 67", "neighbours": "O at 1.84, 1.85, 1.87 and 1.87 Å; nearest metal Ga at 3.04 Å", "from_the_defect_Å": 4.63, "in_the_perfect_film": "O at 1.83, 1.85, 1.86 and 1.86 Å; nearest metal Ga at 3.04 Å", "moved_from_there_Å": 0.04, "spin_in_s,_p_and_d": {"r²SCAN": "0.005 0.004 0.001", "LAK": "0.005 0.004 0.001", "HSE06": "0.005 0.005 0.001"}, "isotropic_coupling_MHz": {"r²SCAN": 106, "LAK": 96, "HSE06": 93}, "principal_values_MHz": {"r²SCAN": [102, 103, 113], "LAK": [92, 93, 104], "HSE06": [89, 89, 100]}}, {"nucleus": "⁶⁹Ga of atom 32", "neighbours": "O at 1.86, 1.88, 1.90, 1.97 and 2.00 Å; nearest metal Ga at 2.85 Å", "from_the_defect_Å": 5.46, "in_the_perfect_film": "O at 1.88, 1.88, 1.89, 1.96 and 2.00 Å; nearest metal Ga at 2.85 Å", "moved_from_there_Å": 0.08, "spin_in_s,_p_and_d": {"r²SCAN": "0.003 0.002 0.001", "LAK": "0.002 0.002 0.001", "HSE06": "0.002 0.002 0.001"}, "isotropic_coupling_MHz": {"r²SCAN": 49.7, "LAK": 43.1, "HSE06": 43.6}, "principal_values_MHz": {"r²SCAN": [47.4, 47.7, 54.0], "LAK": [40.7, 41.0, 47.5], "HSE06": [41.2, 41.6, 47.9]}}, {"nucleus": "⁶⁹Ga of atom 52", "neighbours": "O at 1.85, 1.91, 1.92, 1.93 and 2.11 Å; nearest metal Ga at 2.82 Å", "from_the_defect_Å": 4.23, "in_the_perfect_film": "O at 1.86, 1.91, 1.91, 1.93 and 2.13 Å; nearest metal Ga at 2.92 Å", "moved_from_there_Å": 0.07, "spin_in_s,_p_and_d": {"r²SCAN": "0.003 0.001 0.001", "LAK": "0.002 0.001 0.000", "HSE06": "0.002 0.002 0.001"}, "isotropic_coupling_MHz": {"r²SCAN": 50.6, "LAK": 42.7, "HSE06": 46.6}, "principal_values_MHz": {"r²SCAN": [49.0, 49.3, 53.4], "LAK": [41.1, 41.3, 45.5], "HSE06": [44.9, 45.2, 49.7]}}], "ESR_pattern's_standard_deviation_mT": {"whole": {"r²SCAN": 690.6, "LAK": 711.0, "HSE06": 714.9}, "without_the_nucleus_that_adds_most": {"r²SCAN": 8.0, "LAK": 6.3, "HSE06": 6.2}}, "run_times": ["r²SCAN single point with spin, and hyperfine couplings, in VASP (179 atoms): 1,211 s on 16 vCPUs (Intel Xeon).", "LAK single point with spin, and hyperfine couplings, in VASP (179 atoms): 2,527 s on 16 vCPUs (AMD EPYC).", "HSE06 single point with spin, and hyperfine couplings, in VASP (179 atoms): 4,109 s on 32 vCPUs (AMD EPYC)."]}